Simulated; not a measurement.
{"formula": "Y3Rh2B2N3", "space_group": "I4/mmm", "property": "electric field gradients and quadrupole couplings", "method": {"name": "r²SCAN", "program": "dft", "known_error": "In our tests on 74 crystals, 83 quadrupole couplings of various elements lay typically 10% from the measured ones, and within 25% four times in five, though small ones can be far off."}, "notes": ["The gradients are for atoms at rest. Vzz is the tensor's principal value of largest size. A coupling is the size of eQVzz/h, for the isotope's tabulated quadrupole moment Q (Stone, IAEA, INDC(NDS)-0833, 2021). A site's number counts its element's sites in the structure's order."], "structure": {"cell": {"a": 3.635, "c": 19.883}, "sites": [["Y", "2a", 0, 0, 0], ["Y", "4e", 0, 0, 0.3798], ["Rh", "4d", 0, 0.5, 0.25], ["B", "4e", 0, 0, 0.1906], ["N", "2b", 0, 0, 0.5], ["N", "4e", 0, 0, 0.1157]], "relaxed_in": "r²SCAN", "starting_structure": "a calculated one from the Alexandria database"}, "values": {"sites": {"Y1": {"Vzz_1e21_V_per_m2": -10.2, "asymmetry": 0.0}, "Y2": {"Vzz_1e21_V_per_m2": -9.09, "asymmetry": 0.0}, "Rh": {"Vzz_1e21_V_per_m2": 14.8, "asymmetry": 0.0}, "B": {"Vzz_1e21_V_per_m2": -1.08, "asymmetry": 0.0, "Vzz_axis": "along c (towards a neighbouring N)", "isotope": "11B", "quadrupole_coupling_size_MHz": 1.06, "highest_NQR_line_MHz": 0.53}, "N1": {"Vzz_1e21_V_per_m2": -1.59, "asymmetry": 0.0, "isotope": "14N", "quadrupole_coupling_size_MHz": 0.783, "highest_NQR_line_MHz": 0.588}, "N2": {"Vzz_1e21_V_per_m2": -1.06, "asymmetry": 0.0, "isotope": "14N", "quadrupole_coupling_size_MHz": 0.524, "highest_NQR_line_MHz": 0.393}}}, "ground_state": {"method": "r²SCAN", "program": "dft", "energy_above_hull_meV_per_atom": 16, "magnetic_order": "none"}, "notes_on_the_results": {"notes": ["By Löwdin's projections, B's p orbital along the axis of Vzz holds 0.84 electrons, and the two across it 0.84 each on average. These counts move charge from anions to cations, so they compare only between sites with like neighbours, and to about 0.03 electron. In our tests an imbalance of under 0.2 electron followed the gradient poorly.", "At Y1, Y2, Rh, N1 and N2, a coarser mesh of k-points may change the gradient by up to a quarter, or by 0.04 × 10²¹ V/m² where it is small."]}, "run_times": {"this_property": ["r²SCAN single point with electric field gradients, 2 runs (10 atoms): 8 s (1,600 k-points) and 14 s (3,125 k-points) on 16 vCPUs (AMD EPYC).", "r²SCAN single point (10 atoms, 675 k-points): 17 s on 4 vCPUs (AMD EPYC).", "Together these used 7.0 vCPU-minutes."]}}